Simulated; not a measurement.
{"formula": "Mo4GaAlC2", "space_group": "P-6m2", "property": "electric field gradients and quadrupole couplings", "method": {"name": "r²SCAN", "program": "dft", "known_error": "In our tests on 74 crystals, 83 quadrupole couplings of various elements lay typically 10% from the measured ones, and within 25% four times in five, though small ones can be far off."}, "notes": ["The gradients are for atoms at rest. Vzz is the tensor's principal value of largest size. A coupling is the size of eQVzz/h, for the isotope's tabulated quadrupole moment Q (Stone, IAEA, INDC(NDS)-0833, 2021). A site's number counts its element's sites in the structure's order."], "caution": "Some of these results are doubtful; see the notes after them.", "values": {"sites": {"Mo1": {"Vzz_1e21_V_per_m2": 1.17, "asymmetry": 0.0, "isotope": "95Mo", "quadrupole_coupling_size_MHz": 0.621, "highest_NQR_line_MHz": 0.186}, "Mo2": {"Vzz_1e21_V_per_m2": 1.83, "asymmetry": 0.0, "isotope": "95Mo", "quadrupole_coupling_size_MHz": 0.973, "highest_NQR_line_MHz": 0.292}, "Ga": {"Vzz_1e21_V_per_m2": -12.5, "asymmetry": 0.0, "isotope": "69Ga", "quadrupole_coupling_size_MHz": 51.6, "highest_NQR_line_MHz": 25.8}, "Al": {"Vzz_1e21_V_per_m2": -4.01, "asymmetry": 0.0, "Vzz_axis": "along c", "isotope": "27Al", "quadrupole_coupling_size_MHz": 14.2, "highest_NQR_line_MHz": 4.26}, "C": {"Vzz_1e21_V_per_m2": 0.01}}}, "structure": {"cell": {"a": 3.033, "c": 13.285}, "sites": [["Mo", "2g", 0, 0, 0.3376], ["Mo", "2h", "1/3", "2/3", 0.1595], ["Ga", "1a", 0, 0, 0], ["Al", "1d", "1/3", "2/3", 0.5], ["C", "2i", "2/3", "1/3", 0.2486]], "relaxed_in": "r²SCAN", "starting_structure": "a calculated one, made by putting other elements into a structure from the Materials Project or the Crystallography Open Database and relaxing it with the learned potential PET-OMat"}, "ground_state": {"method": "r²SCAN", "program": "dft", "energy_above_hull_meV_per_atom": 58, "magnetic_order": "none"}, "notes_on_the_results": {"notes": ["By Löwdin's projections, Al's p orbital along the axis of Vzz holds 0.93 electrons, and the two across it 0.65 each on average. These counts move charge from anions to cations, so they compare only between sites with like neighbours, and to about 0.03 electron. In our tests such counts followed large changes of a gradient, but not always those of about 10%.", "At Mo1, Mo2, Ga and C, a coarser mesh of k-points may change the gradient by up to a quarter, or by 0.04 × 10²¹ V/m² where it is small.", "At C the asymmetry comes out as 0.00. Only Vzz is given as a value, and it shows only that the gradient is near zero, since in a metal so small a one may be mostly the k-mesh's noise."]}, "run_times": {"this_property": ["r²SCAN single point with electric field gradients (8 atoms, 5,103 k-points): 15 s on 16 vCPUs (AMD EPYC).", "r²SCAN single point with electric field gradients (8 atoms, 2,205 k-points): 20 s on 4 vCPUs (AMD EPYC).", "r²SCAN single point (8 atoms, 1,024 k-points): 19 s on 4 vCPUs (AMD EPYC).", "Together these used 6.6 vCPU-minutes."]}}